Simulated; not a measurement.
{"formula": "In2Te", "space_group": "P-3m1", "property": "surface energy and work function", "of": {"face": "(0 1 -1 1)", "termination": "In2Te, with In2Te at 3.11 Å beneath it as cut"}, "method": {"name": "r²SCAN+rVV10 on a slab", "program": "dft", "known_error": "In our r²SCAN tests, work functions were 0.2 eV too low on average and up to 0.7 (37 faces of 16 crystals), and five elements' mean surface energies within 21% of measurement; compounds' are untested."}, "notes": ["The surface stress is rough: in our test on one face of a metal, it went from 0.8 to 1.9 N/m with the mesh and the thickness.", "The cut breaks 6.9 In–Te (3.11 Å) and 3.4 In–In (3.13 Å) bonds per nm², for the two new faces together.", "The slab is bare and stoichiometric. A learned potential (PET-OMat) chose its cut and starting positions, from which r²SCAN+rVV10 relaxed it. A reconstruction may have been missed, and no other thickness was tried.", "The values leave out spin–orbit coupling."], "caution": "Some of these results are doubtful; see the notes after them.", "structure": {"cell": {"a": 4.361, "c": 5.489}, "sites": [["In", "2d", "1/3", "2/3", 0.3312], ["Te", "1a", 0, 0, 0]], "relaxed_in": "r²SCAN+rVV10", "starting_structure": "a calculated one, made by putting other elements into a structure from the Materials Project or the Crystallography Open Database and relaxing it with the learned potential PET-OMat", "slab": {"atoms": 15, "thickness_A": 15.6, "surface_cell": {"a": 4.36, "b": 7.01, "gamma": 108.1}}}, "values": {"surface_energy_J_per_m2": 0.38, "work_function_eV": 3.79, "tensile_surface_stress_averaged_over_directions_N_per_m": -0.2, "outer_atoms_move_out_from_slab_middle_A": {"In": {"least": -0.21, "greatest": 0.02}, "Te": 0.04}}, "ground_state": {"method": "r²SCAN+rVV10", "program": "dft", "energy_above_hull_meV_per_atom": 24, "magnetic_order": "none"}, "notes_on_the_results": {"notes": ["The atoms of so soft a crystal can stay where the learned potential left them, with forces under the limit, so the outer atoms' moves are unsure."]}, "run_times": {"this_property": ["The learned potential PET-OMat, first guess at the structure, which DFT may not use (3 atoms): 7 s on 4 vCPUs (Intel Xeon).", "The learned potential PET-OMat, screening and relaxations of candidate slabs, 3 runs (at most 112 atoms): from 20 s (1 face) to 2.7 min (13 faces) on 16 vCPUs, summing to 3.5 min.", "r²SCAN+rVV10 relaxation in a fixed cell (15 atoms, 81 k-points, cell with vacuum, 5 steps): 4 s on one H100 GPU.", "r²SCAN+rVV10 relaxation in a fixed cell (12 atoms, 63 k-points, cell with vacuum, 5 steps): 52 s on 16 vCPUs (AMD EPYC).", "r²SCAN+rVV10 single point (15 atoms, 104 k-points, cell with vacuum): 3 s on one H100 GPU.", "r²SCAN+rVV10 single point, 3 runs: from 34 s (3 atoms, 2,184 k-points) to 74 s (12 atoms, 130 k-points, cell with vacuum) on 4 vCPUs (Intel Xeon), summing to 2.4 min.", "r²SCAN+rVV10 relaxation in a fixed cell (9 atoms, 81 k-points, cell with vacuum, 4 steps): 7 s on 16 vCPUs (AMD EPYC).", "r²SCAN+rVV10 single point, 2 runs: 19 s (3 atoms, 2,028 k-points) and 20 s (9 atoms, 169 k-points, cell with vacuum) on 4 vCPUs.", "Together these used 84 vCPU-minutes and 7 s of an H100.", "These runs were for 3 cuts of its faces together."]}}